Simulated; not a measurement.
{"formula": "Zr2TiNi", "space_group": "P4mm", "property": "relaxed structure and formation energy", "method": {"name": "r²SCAN", "program": "dft", "known_error": "On alloys and other crystals with few anions or none in our tests, it missed measured formation enthalpies by 0.05 eV per atom and volumes by 1.5% on average. Its competing phases and elements may have used any of our builds. Put on one zero, their energies agreed within 0.13 meV per atom in nine of ten, but about one magnetic run in fifty ended in another state."}, "notes": ["A learned potential took the relaxation's first steps, and DFT finished it. No distortion of lower symmetry was looked for, except any that an order of spins or orbitals brings, so the crystal may be unstable against one.", "The hull is built from a list of measured and predicted phases of these elements, in the same method. Most of those were relaxed by a learned potential and then loosely by DFT, which in a few left the potential's cell as it was.", "In our tests the cohesive energies of 22 transition metals missed by 0.4 eV per atom on average, and a compound carries its elements' errors in proportion.", "The states at the Fermi level are averaged over about 0.1 eV.", "A label such as Zr1 counts that element's sites, in the structure's order.", "The formation energy is relative to ω-Zr (lower in r²SCAN than its usual form), ω-Ti (lower in r²SCAN than its usual form) and ferromagnetic fcc Ni.", "Our list of phases has no other structure of this formula, so none was compared."], "values": {"formation_energy_eV_per_atom": -0.153, "energy_above_hull_meV_per_atom": 82, "cohesive_energy_eV_per_atom": 5.33, "band_gap_eV": 0.0, "states_at_fermi_level_per_eV_per_atom": 1.07, "unenhanced_sommerfeld_coefficient_mJ_per_K2_per_mol_of_atoms": 2.52, "density_g_per_cm3": 6.64, "volume_Å3_per_atom": 18.08, "magnetic_order": "none", "dimensions_of_bonding": 3, "is_polar": true, "nearest_neighbours_Å": {"Ti–Ni": 2.55, "Zr–Ni": 2.86, "Zr–Ti": 3.0}, "neighbours": {"Zr1": "4 Ni at 2.86 Å, 8 Zr (4 at 3.10 and 4 at 3.21 Å) and 1 Ti at 3.14 Å", "Zr2": "4 Ti at 3.00 Å and 8 Zr (4 at 3.10 and 4 at 3.21 Å)", "Ti": "4 Ni at 2.55 Å, 5 Zr (4 at 3.00 and 1 at 3.14 Å) and 4 Ti at 3.10 Å", "Ni": "4 Ti at 2.55 Å, 4 Zr at 2.86 Å and 4 Ni at 3.10 Å"}, "lowest_mixture_of_other_formulas": [{"formula": "ZrTiNi", "space_group": "Pnma", "share_of_atoms": 0.75, "formation_energy_eV_per_atom": -0.313, "structure_is_by_analogy": true}, {"formula": "Zr", "share_of_atoms": 0.25}], "energy_above_that_mixture_meV_per_atom": 82}, "structure": {"cell": {"a": 3.098, "c": 7.535}, "sites": [["Zr", "1a", 0, 0, 0], ["Zr", "1b", 0.5, 0.5, 0.3114], ["Ti", "1a", 0, 0, 0.5833], ["Ni", "1b", 0.5, 0.5, 0.7558]], "relaxed_in": "r²SCAN", "before_relaxation": {"source": "a calculated one from the Alexandria database", "space_group": "P4mm", "cell": {"a": 3.125, "c": 7.492}, "sites": [["Zr", "1a", 0, 0, 0], ["Zr", "1b", 0.5, 0.5, 0.3088], ["Ti", "1a", 0, 0, 0.5794], ["Ni", "1b", 0.5, 0.5, 0.7563]]}}, "notes_on_the_results": {"notes": ["No lower state came from starting with parallel or opposed spins."]}, "run_times": {"relaxation_and_ground_state": ["The learned potential PET-OMat, first guess at the structure, which DFT may not use (4 atoms): 15 s on 4 vCPUs (Intel Xeon).", "r²SCAN single point, 18 runs: from 6 s (4 atoms, 432 k-points, light settings) to 26 s (8 atoms, 256 k-points, spin-polarised, light settings) on 4 vCPUs (AMD EPYC), summing to 3.9 min.", "r²SCAN relaxation (4 atoms, 576 k-points, 7 steps): 16 s on 4 vCPUs (AMD EPYC).", "r²SCAN relaxation (4 atoms, 2,700 k-points, 5 steps): 16 s on 16 vCPUs (AMD EPYC).", "r²SCAN single point with band energies (4 atoms, 588 k-points, bands at 270 k-points): 11 s on 4 vCPUs (AMD EPYC).", "Together these used 23 vCPU-minutes."]}}